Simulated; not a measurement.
{"formula": "C10H6AgNO2", "space_group": "P-1", "property": "refractive index and optical absorption", "method": {"name": "r²SCAN+rVV10 by independent particles, moved to HSE06's gap, without excitons, local fields, phonons or spin–orbit coupling", "program": "dft", "known_error": "In our tests on 54 crystals with direct gaps over 1.2 eV, it missed the refractive index measured below the gap by 3% on average, while Abbe numbers were about a quarter too high, and absorption near the edge was often only half the measured."}, "notes": ["Local fields would lower the index and the absorption most for light polarised perpendicular to its chains.", "The onsets share the error of HSE06's gap. In our tests on 80 compounds of Cu or Ag, HSE06 missed the measured gap by 0.35 eV on average, and was usually too narrow.", "Coordinates of k are in the reciprocal axes of the conventional cell.", "The remaining notes are on the crystal's structure and ground state.", "r²SCAN+rVV10 puts Cu's and Ag's filled d levels too high, so such a compound's gap is typically 0.6 to 1.1 eV too narrow, and can close."], "caution": "The crystal's structure or ground state is in some doubt; see the notes after the results.", "structure": {"cell": {"a": 7.982, "b": 8.407, "c": 12.176, "alpha": 88.34, "beta": 100, "gamma": 95.98}, "sites": [["Ag", "2i", 0.1138, 0.068, 0.0966], ["Ag", "2i", 0.2891, 0.8937, 0.9668], ["C", "2i", 0.0476, 0.5616, 0.2022], ["C", "2i", 0.0296, 0.4481, 0.7051], ["C", "2i", 0.066, 0.4181, 0.1503], ["C", "2i", 0.0519, 0.7381, 0.7182], ["C", "2i", 0.0813, 0.5996, 0.6625], ["C", "2i", 0.1091, 0.7175, 0.153], ["C", "2i", 0.0974, 0.8913, 0.6758], ["C", "2i", 0.1583, 0.6195, 0.5663], ["C", "2i", 0.1688, 0.9058, 0.5807], ["C", "2i", 0.1998, 0.7695, 0.5254], ["C", "2i", 0.3263, 0.2399, 0.9132], ["C", "2i", 0.3557, 0.5394, 0.9071], ["C", "2i", 0.342, 0.2786, 0.4018], ["C", "2i", 0.3875, 0.3945, 0.862], ["C", "2i", 0.3682, 0.1414, 0.3458], ["C", "2i", 0.3935, 0.4282, 0.3643], ["C", "2i", 0.4727, 0.4027, 0.7731], ["C", "2i", 0.4502, 0.1544, 0.2549], ["C", "2i", 0.4921, 0.6933, 0.7836], ["C", "2i", 0.4756, 0.4462, 0.2702], ["O", "2i", 0.0949, 0.8439, 0.202], ["O", "2i", 0.1713, 0.7071, 0.0655], ["O", "2i", 0.224, 0.2491, 0.9798], ["O", "2i", 0.3824, 0.1142, 0.8859], ["N", "2i", 0.0193, 0.2747, 0.1875], ["N", "2i", 0.4061, 0.6826, 0.8716], ["H", "2i", 0.0493, 0.3399, 0.6647], ["H", "2i", 0.1215, 0.4225, 0.0752], ["H", "2i", 0.0732, -0.0047, 0.7192], ["H", "2i", 0.1811, 0.5135, 0.5247], ["H", "2i", 0.2022, 0.0236, 0.5476], ["H", "2i", 0.2556, 0.7835, 0.4502], ["H", "2i", 0.2864, 0.5351, 0.9763], ["H", "2i", 0.2779, 0.2659, 0.4737], ["H", "2i", 0.3217, 0.0241, 0.3736], ["H", "2i", 0.3726, 0.535, 0.4059], ["H", "2i", 0.4997, 0.2938, 0.7366], ["H", "2i", 0.476, 0.0495, 0.213]], "relaxed_in": "r²SCAN+rVV10", "starting_structure": "a measured one from the Crystallography Open Database"}, "values": {"refractive_index_at_long_wavelengths": 1.92, "electronic_permittivity": 3.7, "refractive_index_at_589_nm": 2.0, "refractive_index_at_589_nm_by_polarisation": {"at 38° from a": 1.63, "at 31° from b": 2.04, "at 43° from c": 2.27}, "birefringence_at_long_wavelengths": 0.562, "birefringence_at_589_nm": 0.647, "abbe_number": 16, "onset_of_direct_absorption_at_1_per_μm_eV": 3.23, "onset_above_band_gap_eV": 0.22, "onset_of_direct_absorption_at_10_per_μm_eV": 4.33, "direct_absorption_at_589_nm_per_μm": 0, "efficiency_of_an_ideal_solar_cell_0.5_μm_thick_by_direct_absorption_percent": 2.1}, "ground_state": {"method": "r²SCAN+rVV10", "program": "dft", "energy_above_hull_meV_per_atom": 229, "magnetic_order": "none"}, "notes_on_the_results": {"notes": ["Every transition is moved up by 1.16 eV, which makes the least direct gap 3.02 eV, as in HSE06. That is also its band gap.", "The transition across r²SCAN+rVV10's least direct gap, at the zone-boundary point k = (0.5, 0, −0.5), is weak: its Kane energy 2|p|²/m is 0.02 eV, as a mean over polarisations. The first transition at that point whose mean Kane energy is 1 eV or more lies 1.47 eV higher.", "Some polarisation reaches 1 per μm at 3.14 eV, and at 3.83 eV all of them do, a spread of 0.69 eV. The first polarisation lies at 47° from c and the last at 34° from a, 88° apart. In between, the strongest absorption falls back to 0.02 per μm, at 3.58 eV.", "Up to 10 eV, the mean ε₂, smoothed by 0.1 eV, has peaks of 6.1 at 5.4 eV, 2.0 at 7.4 eV and 1.9 at 8.5 eV.", "Sunlight (AM1.5G) offers 1.8 mA/cm² above the band gap of 3.02 eV, of which a film 500 nm thick on a mirror, with no reflection at its front, absorbs 0.8. With only the radiative loss of a perfect absorber with that gap, a film's efficiency would be 2.1%.", "The remaining notes are on the crystal's structure and ground state.", "The crystal's relaxation moved far from the starting structure.", "Its volume ends 6% smaller than in the measured structure from which it began. The calculation leaves out thermal and zero-point expansion."]}, "run_times": {"this_property": ["HSE06 single point with band energies (80 atoms, 12 k-points, bands at 7 k-points): 52 s on 32 vCPUs (Intel Xeon).", "r²SCAN+rVV10 single point with independent-particle optics (80 atoms, 24 k-points, 12-point k-mesh for the optics, 357 bands, k·p interpolation between the k-points): 53 s on 16 vCPUs (AMD EPYC).", "r²SCAN+rVV10 single point with independent-particle optics (80 atoms, 24 k-points, 1 k-point for the optics, 104 empty bands): 36 s on 16 vCPUs (AMD EPYC).", "Together these used 51 vCPU-minutes."]}}